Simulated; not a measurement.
{"formula": "Mn2Se3S", "space_group": "P-3m1", "property": "magnetic moments under pressure", "method": {"name": "r²SCAN+rVV10, from cells of slightly less and more volume with the shape and atoms relaxed, at 0 K", "program": "dft", "known_error": "In our tests of r²SCAN on three strongly magnetic metals, the net moment's fall with pressure was within 12% of the measured one in two of them, but three times too small in YFe₂, and in 29 crystals whose d ln m/d ln V was 1 or more, another meta-GGA found no magnetic order in half, and typically differed by a factor of two in the rest."}, "notes": ["Its molecules, chains or layers are only weakly bound to one another, so the modulus, and any slope per GPa, is rough.", "The remaining notes are on the crystal's structure and ground state.", "Without a U, r²SCAN+rVV10 can turn an insulating sulfide or selenide with moments into a metal, as r²SCAN did GaV₄S₈ in our tests, though most such metals had no gap in HSE06 either.", "r²SCAN+rVV10 can give a metal moments that are too large, or that the real one lacks, and can choose the wrong order.", "r²SCAN's large moments on Mn made several metals' volumes over 5% too large in our tests."], "structure": {"cell": {"a": 7.032, "c": 5.668}, "sites": [["Mn", "1a", 0, 0, 0], ["Mn", "3e", 0.5, 0, 0], ["Se", "6i", 0.1656, 0.8344, 0.2509], ["S", "2d", "1/3", "2/3", 0.7878]], "relaxed_in": "r²SCAN+rVV10", "starting_structure": "a calculated one from the Alexandria database"}, "values": {"log_moment_slope_with_log_volume": 0.08, "hydrostatic_bulk_modulus_GPa": 27.8}, "ground_state": {"method": "r²SCAN+rVV10", "program": "dft", "energy_above_hull_meV_per_atom": 5, "magnetic_order": "ferromagnetic"}, "notes_on_the_results": {"notes": ["With 2% less and more volume (steps of 0.02 in ln V), and the shape and atoms relaxed, in the same magnetic order, the pressure changes by +0.63 and −0.48 GPa, which is a bulk modulus of 27.8 GPa. Each 1% of volume changes a by 0.06% and c by 0.89%.", "The integral of the spin density's size, which is 1.31 μB per atom, changes by −0.18% when squeezed and by +0.13% when stretched, so d ln m/d ln V is 0.08. The net moment changes by +0.015 and −0.017 μB per formula unit."]}, "run_times": {"this_property": ["r²SCAN+rVV10 relaxation in a fixed cell, 5 runs (12 atoms, 432 k-points, spin-polarised): from 25 s (2 steps) to 39 s (4 steps) on 16 vCPUs, summing to 2.6 min."]}}